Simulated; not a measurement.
{"formula": "BaSrCe2O6", "space_group": "P2_1/m", "property": "orbital make-up of the electronic states", "method": {"name": "r²SCAN, with Löwdin's projections of the states", "program": "our DFT code", "known_error": "In our tests on 61 crystals, our DFT code and VASP agreed within 0.05 eV on a centre and 1 point on a share nine times in ten, but another choice of orbitals often changes a share by 10 to 60% of itself, and typically moves a centre by 0.1 eV, or by 0.3 for an early metal's d and 0.7 for a metal's p."}, "notes": ["Our DFT code projects the states on free atoms' orbitals, made orthogonal by Löwdin's method, and our own script averages over energy, so counts and shares are approximate.", "A shell's centre is the mean energy of the middle 80% of its filled states, over all its element's atoms, and its marks are the means around their 10% and 90% points. Its count includes its share of the bonds, so a formally empty shell has one too.", "What a shell has below the lowest energy that is counted, as in the 2s bands of N, O and F, is left out, so its count can be short.", "Energies are from the valence-band top, and states are counted down to −12 eV, or −17 for Ba 5p. A shell may have gaps between its marks, so its centre is a mean and needn't be a level. Weight in a distant band can pull a mark far out, and the centre too.", "The shares of the highest filled and the lowest empty state are means over any states that are degenerate with them. Those within 0.3 eV can differ, since a flatter band nearby can outweigh that state.", "The rest of the states lies in shells that aren't named, such as most elements' outer s, or in no orbital, as between the atoms. Most metals' empty p shells aren't projected on, so their neighbours' counts and shares take in part of that weight.", "The empty d shells of Ba and Sr are projected on for the shares, and not for the counts.", "The d shells of Ba, Sr and Ce are wide enough to take in part of the neighbours' states, so their weight in the filled states can be too high.", "These states are calculated without spin–orbit coupling, which would split Ba 5p and Ce 4f.", "The remaining notes are on the crystal's structure and ground state.", "The gap in r²SCAN is typically 20 to 30% too narrow, by our tests."], "caution": "The crystal's structure or ground state is in some doubt; see the notes after the results.", "structure": {"cell": {"a": 6.132, "b": 8.716, "c": 6.204, "beta": 89.9}, "sites": [["Ba", "2e", 0.0078, 0.25, 0.534], ["Sr", "2e", 0.4895, 0.25, 0.0392], ["Ce", "2a", 0, 0, 0], ["Ce", "2d", 0.5, 0, 0.5], ["O", "2e", 0.5803, 0.25, 0.4513], ["O", "2e", 0.8986, 0.25, 0.9853], ["O", "4f", 0.2101, 0.0426, 0.29], ["O", "4f", 0.2946, 0.0555, 0.7952]], "relaxed_in": "r²SCAN", "starting_structure": "a calculated one from the Materials Project"}, "values": {"filled_shells": {"Ba 5p": {"electrons_per_atom": 5.9, "centre_eV": -10.47, "lower_mark_eV": -10.5, "upper_mark_eV": -9.5}, "Ce 5d": {"electrons_per_atom": 1.5, "centre_eV": -2.15, "lower_mark_eV": -3.0, "upper_mark_eV": -1.2}, "Ce 4f": {"electrons_per_atom": 0.9, "centre_eV": -0.86, "lower_mark_eV": -1.8, "upper_mark_eV": -0.2}, "O 2p": {"electrons_per_atom": 4.9, "centre_eV": -1.31, "lower_mark_eV": -2.5, "upper_mark_eV": -0.4}}, "shares_within_0.3_eV_of_the_valence_band_top_percent": {"O 2p": 76, "Ce 4f": 14, "Sr 4d": 1, "Ce 5d": 1, "Ba 5d": 1, "the rest": 8}, "shares_within_0.3_eV_of_the_conduction_band_bottom_percent": {"Ce 4f": 98, "O 2p": 1}, "shares_of_the_highest_filled_state_percent": {"O 2p": 78, "Ce 4f": 10, "Sr 4d": 1, "Ba 5d": 1, "the rest": 11}, "shares_of_the_lowest_empty_state_percent": {"Ce 4f": 99}}, "ground_state": {"method": "r²SCAN", "program": "our DFT code", "energy_above_hull_meV_per_atom": 21, "magnetic_order": "none"}, "notes_on_the_results": {"notes": ["The highest energy at which Ba 5p holds most of the states is −10.26 eV, and the next band begins 7.10 eV above that.", "The remaining notes are on the crystal's structure and ground state.", "Learned potentials relaxed some other structures of this formula and put them higher, and DFT didn't calculate them, so one may still be lower."]}, "run_times": {"this_property": ["Our DFT code, r²SCAN single point with density of states, 2 runs (20 atoms, 48 k-points, 567-point k-mesh for the density of states): 85 s to 1.8 min each on 16 vCPUs (Intel Xeon).", "Of these, the runs added for the analysis of the shells (methods run: r²SCAN) used 29 vCPU-minutes.", "Of these, the runs added for the analysis of the band edges (methods run: r²SCAN) used 23 vCPU-minutes.", "A calculation may also rest on runs that weren't added for it."]}}